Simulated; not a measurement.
{"formula": "SiP2O7", "space_group": "Pa-3", "property": "relaxed structure and ground state", "method": {"name": "LAK", "program": "VASP 6.6.1", "in_general": "The crystal is relaxed with density functional theory in VASP, a plane-wave PAW code, using LAK, a meta-GGA functional, with spin. DFT starts from a learned potential's guess (PET-MAD or PET-OMat) where that lies near the starting structure, and from the starting structure too where the guess goes far. A few collinear magnetic orders are tried wherever a moment survives, and the relaxation keeps the starting symmetry unless such an order lowers it. All this is at 0 K, for perfectly ordered crystals, without zero-point energy, spin–orbit coupling, a Hubbard U or long-range dispersion forces. VASP gives the energies, forces and stresses, and our own optimiser moves the atoms and the cell, with the stress corrected for the finite cutoff.", "caveats": ["This is the small average cell, with straight P–O–P links. The real cubic crystal has a cell 27 times as large, in which most are bent."]}, "structure": {"cell": {"a": 7.644}, "sites": [["Si", "4a", 0, 0, 0], ["P", "8c", 0.3802, 0.3802, 0.3802], ["O", "4b", 0.5, 0.5, 0.5], ["O", "24d", 0.0612, 0.6938, 0.3952]], "relaxed_in": "LAK", "starting_structure": "a calculated one from the Materials Project", "before_relaxation": {"space_group": "Pa-3", "cell": {"a": 7.734}, "sites": [["Si", "4a", 0, 0, 0], ["P", "8c", 0.381, 0.381, 0.381], ["O", "4b", 0.5, 0.5, 0.5], ["O", "24d", 0.0609, 0.6952, 0.3988]]}}, "values": {"volume_Å3_per_atom": 11.17, "density_g_per_cm3": 3.0, "formation_energy_eV_per_atom": -2.441, "band_gap_eV": 6.66, "least_direct_gap_eV": 6.66, "magnetic_order": "none"}, "notes_on_the_results": {"notes": ["Relaxed SiP₂O₇: space group Pa-3, 40 atoms in the primitive cell, 11.17 Å³ per atom, 3.00 g/cm³", "Neighbours: Si has 6 O at 1.75 Å [SiO₆ octahedron]. P has 4 O (3 at 1.50 and 1 at 1.59 Å). O1 has 2 P at 1.59 Å (180° apart). O2 has 1 P at 1.50 Å and 1 Si at 1.75 Å (P–O–Si 157°).", "Formation energy: −2.441 eV per atom, from Si (space group Fd-3m), black P (space group Cmce; measured enthalpies start from red P or else from white P, which lies higher) and O₂ molecules.", "Magnetism: no moments survive from a start with parallel spins.", "Band gap (LAK): 6.66 eV, direct, at Γ."]}, "run_times": {"this_calculation": ["The learned potential PET-MAD, first guess at the structure, which DFT may not use (40 atoms): 16 s on 4 vCPUs (AMD EPYC).", "VASP, LAK single point, 2 runs (40 atoms): 6.5 min (3×3×3 k-mesh, spin-polarised, light settings) and 11 min (54 k-points) on 4 vCPUs (Intel Xeon).", "The learned potential PET-OMat, finite-difference Hessian to precondition DFT's relaxation (40 atoms): 11 s on 4 vCPUs (AMD EPYC).", "VASP, LAK relaxation (40 atoms, 3×3×3 k-mesh, 3 steps): 4.9 min on 16 vCPUs (Intel Xeon).", "VASP, LAK single point with band energies (40 atoms, 3×3×3 k-mesh, bands at 17 k-points): 4.6 min on 16 vCPUs (Intel Xeon).", "Together these used 3.7 vCPU-hours."]}}